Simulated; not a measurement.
{"formula": "V4MoSe10", "space_group": "R3m", "property": "magnetocrystalline anisotropy and orbital moments", "method": {"name": "r²SCAN with spin–orbit coupling, by second variation with a local stand-in for r²SCAN's exchange–correlation kernel in the spins' response", "program": "dft", "known_error": "Our tests hardly cover such a crystal, and so don't give its error."}, "notes": ["These values belong to the calculated collinear order, which may well not be the real one, and another order would have others.", "Orbital moments are means over a site's atoms, within atomic spheres, in second variation, and positive where parallel to the atom's spin.", "None of the insulators with first-row d³ or high-spin d⁵ ions that we set against measurement had a measured anisotropy over 0.3 meV per magnetic atom. Where the calculated one was larger, PBE and r²SCAN have differed by as much as a factor of two or three.", "The finest k-mesh has 512 points, with 170 empty bands and a smearing of 0.05 eV.", "The anisotropy is for 0 K, and includes the dipolar energy. We haven't tested the orbital moments against measurements.", "The remaining notes are on the crystal's structure and ground state.", "r²SCAN+rVV10 can choose the wrong magnetic order, or give one to a crystal that really has none."], "caution": "Some of these results are doubtful; see the notes after them.", "values": {"anisotropy_constant_MJ_per_m3": -0.78, "anisotropy_energy_meV_per_magnetic_atom": -0.37, "easy_plane_at_right_angles_to": "c", "direction_is_clear_of_the_known_error": null, "orbital_moments_μB": {"spins along c": {"V1": -0.009, "V2": -0.009, "V3": -0.009, "V4": -0.009, "Se1": 0.002, "Se2": 0.002, "Se3": 0.002, "Se4": 0.002, "Se7": 0.002, "Se8": 0.002, "Se9": 0.002, "Se10": 0.002}, "spins along a": {"V1": 0.004, "V2": 0.004, "V3": 0.004, "V4": 0.004, "Se1": 0.003, "Se2": 0.003, "Se3": 0.003, "Se4": 0.003, "Se7": 0.003, "Se8": 0.003, "Se9": 0.003, "Se10": 0.003}}}, "structure": {"cell": {"a": 3.329, "c": 96.254}, "sites": [["V", "3a", 0, 0, 0], ["V", "3a", 0, 0, 0.2004], ["V", "3a", 0, 0, 0.3998], ["V", "3a", 0, 0, 0.6002], ["Mo", "3a", 0, 0, 0.8003], ["Se", "3a", 0, 0, 0.05], ["Se", "3a", 0, 0, 0.0829], ["Se", "3a", 0, 0, 0.2505], ["Se", "3a", 0, 0, 0.2834], ["Se", "3a", 0, 0, 0.4498], ["Se", "3a", 0, 0, 0.4841], ["Se", "3a", 0, 0, 0.6502], ["Se", "3a", 0, 0, 0.6831], ["Se", "3a", 0, 0, 0.8507], ["Se", "3a", 0, 0, 0.8836]], "relaxed_in": "r²SCAN+rVV10", "starting_structure": "a guess, made by putting other elements into another crystal's structure, and relaxing or resizing it with learned potentials"}, "ground_state": {"method": "r²SCAN+rVV10", "program": "dft", "energy_above_hull_meV_per_atom": 5, "magnetic_order": "ferrimagnetic", "kind_of_order_is_decided_in_this_method": false}, "notes_on_the_results": {"notes": ["In the calculated order, spins are parallel out to 6.66 Å, and opposed in all of the V1–V4 pairs at 6.68 Å and in all of the V1–V3 pairs at 6.68 Å. An element's sites are numbered as they come in the structure. The real crystal's pattern can be another.", "These values may be far off, even in sign, since it is an insulator whose V has 0 of one spin's d orbitals, and none of the other's, over 80% full.", "Spin–orbit coupling is added to the collinear state by second variation. In r²SCAN the spin moments within atomic spheres are V1 1.05, V2 1.05, V3 −1.05, V4 −1.05, Se1 0.09, Se2 0.10, Se3 0.09, Se4 0.09, Se7 −0.09, Se8 −0.09, Se9 −0.09, Se10 −0.09 μB. Without spin–orbit coupling, and on a rough k-mesh, the gap is about 0.1 eV.", "The spins come out lying in the plane at right angles to c. Along c they cost 0.373 meV per magnetic atom more, so K = −0.78 MJ/m³, to within about 0.01 from the k-points and their smearing.", "In meV per magnetic atom, the energy along a less that along c is made of −0.359 from spin–orbit coupling in second variation and −0.015 from the dipolar fields of every atom's moment, an anion's too (without a sample's shape). Half the change in each element's spin–orbit energy is V −0.133, Mo +0.000, Se −0.210. That splits what two elements cause together equally between them, and would add up to the first part if second order were exact.", "The DFT code's own check of how the spins respond is poor here, so second variation may be far off a self-consistent result.", "The remaining notes are on the crystal's structure and ground state.", "The magnetic order is undecided, since the lowest states are too close to rank with confidence. Its opposed V moments are equal, as in an antiferromagnet, and it counts as ferrimagnetic only because no symmetry relates their sites.", "Calculated moments can open a gap as narrow as this crystal's in one that is really a metal, as r²SCAN's do in TaSe₂, though a real gap may also be wider."]}, "run_times": {"this_property": ["r²SCAN single point with force-theorem magnetic anisotropy (15 atoms, 64 k-points, spin-polarised): 3.3 min on 4 vCPUs (Intel Xeon).", "r²SCAN single point with force-theorem magnetic anisotropy (15 atoms, 64 k-points, 512-point k-mesh for the non-self-consistent bands, spin-polarised): 3.2 min on 16 vCPUs (AMD EPYC).", "pymatgen, Ewald sums of magnetic dipoles: 1 s on 4 vCPUs (Intel Xeon).", "Together these used 65 vCPU-minutes."]}}